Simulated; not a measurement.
{"formula": "Mg2Nb2O7", "space_group": "C2/m", "property": "band gap under pressure", "method": {"name": "r²SCAN, from cells of slightly less and more volume with the shape and atoms relaxed, at 0 K", "program": "dft", "known_error": "In our tests of r²SCAN on nine mostly stiff crystals without moments, the gap's dE/d ln V was on average 1.0 eV from the measured one and its dE/dP 7 meV per GPa, though a soft crystal's error per GPa can be many times that."}, "notes": ["The remaining notes are on the crystal's structure and ground state.", "In a wide-gap oxide of Ti, V, Nb, Ta, Mo or W, the gap in r²SCAN is typically 0 to 15% below the measured edge of absorption, by our tests."], "structure": {"cell": {"a": 6.596, "b": 8.725, "c": 5.274, "beta": 102.08}, "sites": [["Mg", "4g", 0, 0.3156, 0], ["Nb", "4i", 0.2536, 0, 0.3903], ["O", "2c", 0, 0, 0.5], ["O", "4i", 0.4394, 0, 0.7283], ["O", "8j", 0.2218, 0.1759, 0.1985]], "relaxed_in": "r²SCAN", "starting_structure": "a calculated one from the Alexandria database"}, "values": {"gap_slope_with_pressure_meV_per_GPa": -19.1, "gap_slope_with_log_volume_eV": 2.03, "least_direct_gap_slope_with_log_volume_eV": 1.42, "hydrostatic_bulk_modulus_GPa": 106}, "ground_state": {"method": "r²SCAN", "program": "dft", "energy_above_hull_meV_per_atom": 65, "band_gap_eV": 3.9, "magnetic_order": "none"}, "notes_on_the_results": {"notes": ["With 2% less and more volume (steps of 0.02 in ln V), and the shape and atoms relaxed, the pressure changes by +2.18 and −2.08 GPa, which is a bulk modulus of 106 GPa. Each 1% of volume changes a by 0.10%, b by 0.64% and c by 0.29%, and the angles too.", "The r²SCAN gap changes by −42 meV when squeezed and by +39 meV when stretched, so dE/d ln V is 2.03 eV and dE/dP is −19.1 meV per GPa.", "The least direct gap changes by −31 meV when squeezed and by +26 meV when stretched, so its dE/d ln V is 1.42 eV and its dE/dP is −13.4 meV per GPa.", "The remaining notes are on the crystal's structure and ground state.", "Another structure of this formula, one built by analogy with a form of Mg₂V₂O₇, in space group P-1, lies 20 meV per atom below the crystal."]}, "run_times": {"this_property": ["r²SCAN relaxation in a fixed cell, 9 runs (11 atoms, 288 k-points): from 7 s (2 steps) to 18 s (6 steps) on 16 vCPUs (AMD EPYC), summing to 1.9 min.", "r²SCAN single point with band energies, 3 runs (11 atoms, bands at 67 k-points): from 11 s (75 k-points) to 12 s (64 k-points) on 4 vCPUs (AMD EPYC), summing to 34 s.", "Together these used 33 vCPU-minutes."]}}